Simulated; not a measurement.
{"formula": "Ca2FeO3Br", "space_group": "P4/nmm", "property": "magnetic ground state among collinear orders", "method": {"name": "r²SCAN+U+rVV10 (U = 2.5 eV on Fe)", "program": "dft", "known_error": "On oxides and halides with a U in our tests, it told rightly whether a magnet has a net moment or is an antiferromagnet in 158 of 184, missed measured ordered moments by 0.3 μB on average, and gave an order to 10 of 11 that really have none. Its competing phases and elements may have used one too. Put on one zero, their energies agreed within 0.13 meV per atom in nine of ten, but about one magnetic run in fifty ended in another state."}, "notes": ["The moments are spins alone, and a site's is that within a sphere whose radius is about 0.4 of its atom's shortest bond.", "A label such as O1 counts that element's sites, in the structure's order.", "In our tests on oxides, the gap in r²SCAN with a U missed measured ones by 0.5 eV on average, and was about as often too wide as too narrow."], "caution": "Some of these results are doubtful; see the notes after them.", "values": {"magnetic_order": "antiferromagnetic", "kind_of_order_is_decided_in_this_method": true, "net_moment_μB_per_formula_unit": 0.0, "site_moments_μB": {"Fe": [3.76, -3.76], "O1": [0.17, -0.17]}, "list_of_orders": [{"order": "the ground state's order (spins opposed in all of the Fe–Fe pairs at 3.85 Å, half at 6.24 Å and half at 9.40 Å)", "energy_meV_per_magnetic_atom": -218}, {"order": "spins opposed in half of the Fe–Fe pairs at 3.85 Å, half at 6.24 Å and half at 9.40 Å", "energy_meV_per_magnetic_atom": -120}, {"order": "spins opposed in none of the Fe–Fe pairs at 3.85 Å, all at 6.24 Å and all at 9.40 Å", "energy_meV_per_magnetic_atom": -1.6}, {"order": "spins opposed in none of the Fe–Fe pairs at 3.85 Å, all at 6.24 Å and none at 9.40 Å", "energy_meV_per_magnetic_atom": -1.5}, {"order": "parallel spins", "energy_meV_per_magnetic_atom": 0}]}, "structure": {"origin_choice": 2, "cell": {"a": 3.828, "c": 14.702}, "sites": [["Ca", "2c", 0.25, 0.25, 0.0873], ["Ca", "2c", 0.25, 0.25, 0.314], ["Fe", "2c", 0.25, 0.25, 0.8081], ["O", "2c", 0.25, 0.25, 0.9366], ["O", "4f", 0.75, 0.25, 0.2146], ["Br", "2c", 0.25, 0.25, 0.5926]], "relaxed_in": "r²SCAN+U+rVV10 (U = 2.5 eV on Fe)", "starting_structure": "a calculated one from the Materials Cloud three-dimensional crystals database, as copied in the data set Massive Atomic Diversity"}, "ground_state": {"method": "r²SCAN+U+rVV10", "program": "dft", "energy_above_hull_meV_per_atom": 0}, "notes_on_the_results": {"notes": ["By their coarse meshes of k-points, the list's energies can be several meV off.", "Spins are opposed in all of the Fe–Fe pairs at 3.83 Å and in none at 5.41 Å. The spins form alternating (110) layers, 2.7 Å apart. The pairs that O bridges at over 140° are Fe–O–Fe at 3.83 Å (160°), all opposed.", "This is the lowest state found from seven collinear starts. The list's distances and energies, per Fe, are from rougher runs with fewer k-points, on the structure relaxed from parallel spins. With the two compared states relaxed and with the full k-points, this state lies 223 meV per Fe below parallel spins. The list leaves out further states, from −0.1 up."]}}